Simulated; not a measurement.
{"formula": "MnRuIrSn", "space_group": "F-43m", "property": "orbital make-up of the electronic states", "method": {"name": "r²SCAN, with Löwdin's projections of the states", "program": "our DFT code", "known_error": "In our tests on 61 crystals, our DFT code and VASP agreed within 0.05 eV on a centre and 1 point on a share nine times in ten, but another choice of orbitals often changes a share by 10 to 60% of itself, and typically moves a centre by 0.1 eV, or by 0.3 for an early metal's d and 0.7 for a metal's p."}, "notes": ["Our DFT code projects the states on free atoms' orbitals, made orthogonal by Löwdin's method, and our own script averages over energy, so counts and shares are approximate.", "A shell's centre is the mean energy of the middle 80% of its filled states, over all its element's atoms, and its marks are the means around their 10% and 90% points. Its count includes its share of the bonds, so a formally empty shell has one too.", "Energies are from the Fermi level, and states are counted down to −12 eV, or −17 for Sn 5s and Sn 5p. A shell may have gaps between its marks, so its centre is a mean and needn't be a level. Weight in a distant band can pull a mark far out, and the centre too.", "Densities of states are of both spins, and are converged to about 5%, except beside narrow peaks and in dips. Those at the Fermi level are averaged over about 0.1 eV, so beside a steep edge they take in its tail.", "The rest of the states lies in shells that aren't named, such as most elements' outer s, or in no orbital, as between the atoms. Most metals' empty p shells aren't projected on, so their neighbours' counts and shares take in part of that weight.", "These states are calculated without spin–orbit coupling, which would split Ir 5d and Sn 5p.", "The remaining notes are on the crystal's structure and ground state.", "r²SCAN can give a metal moments that are too large, or that the real one lacks, and can choose the wrong order."], "caution": "The crystal's structure or ground state is in some doubt; see the notes after the results.", "structure": {"cell": {"a": 6.249}, "sites": [["Mn", "4a", 0, 0, 0], ["Ru", "4c", 0.25, 0.25, 0.25], ["Ir", "4d", 0.75, 0.75, 0.75], ["Sn", "4b", 0.5, 0.5, 0.5]], "relaxed_in": "r²SCAN", "starting_structure": "a calculated one from the Alexandria database"}, "values": {"filled_shells": {"Mn 3d": {"electrons_per_atom": 5.5, "centre_eV": -3.05, "lower_mark_eV": -4.9, "upper_mark_eV": -1.3}, "Ru 4d": {"electrons_per_atom": 7.6, "centre_eV": -2.4, "lower_mark_eV": -5.1, "upper_mark_eV": -0.8}, "Ir 5d": {"electrons_per_atom": 8.2, "centre_eV": -3.22, "lower_mark_eV": -5.3, "upper_mark_eV": -1.2}, "Sn 5s": {"electrons_per_atom": 1.3, "centre_eV": -9.01, "lower_mark_eV": -10.4, "upper_mark_eV": -4.0}, "Sn 5p": {"electrons_per_atom": 2.8, "centre_eV": -4.67, "lower_mark_eV": -6.7, "upper_mark_eV": -1.8}}, "states_at_the_fermi_level_per_eV_per_atom": 0.47, "mean_states_per_eV_per_atom_in_ranges_from_the_fermi_level": {"−1.5 to 0 eV": 0.68, "−0.3 to 0 eV": 0.47, "0 to 0.3 eV": 0.38, "0 to 1.5 eV": 0.51}, "shares_at_the_fermi_level_percent": {"Ru 4d": 44, "Ir 5d": 26, "Mn 3d": 17, "Sn 5p": 6, "Sn 5s": 1, "the rest": 6}, "states_at_the_fermi_level_per_eV_per_atom_of_its_element": {"Mn 3d": 0.31, "Ru 4d": 0.83, "Ir 5d": 0.49, "Sn 5s": 0.014, "Sn 5p": 0.1}}, "ground_state": {"method": "r²SCAN", "program": "our DFT code", "energy_above_hull_meV_per_atom": 14, "magnetic_order": "antiferromagnetic"}, "notes_on_the_results": {"notes": ["Within 1.5 eV of the Fermi level the density of states, per eV and atom and averaged over about 0.1 eV, is highest (1.17) at the lower end of that range. Within 1.5 eV of the Fermi level it is lowest (0.25) at +0.50 eV.", "The remaining notes are on the crystal's structure and ground state.", "In its magnetic order, a distortion shifts atoms by up to 0.01 Å, which is averaged out in the structure that is given."]}, "run_times": {"this_property": ["Our DFT code, r²SCAN single point with density of states (8 atoms, 10×10×10 k-mesh, 17×17×17 k-mesh for the density of states, spin-polarised): 1.9 min on 16 vCPUs (Intel Xeon)."]}}